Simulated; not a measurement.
{"formula": "BiMgFeO5", "space_group": "P2_1/c", "property": "Bader charges", "method": {"name": "r²SCAN+U (U = 2.5 eV on Fe), with Bader's analysis of the density", "program": "our DFT code", "known_error": "In our tests on over 100 crystals, our DFT code's and VASP's mean charges of an element differed by 0.01 e in the median, and by about 0.3 e at most, in perchlorates, where our DFT code's match a calculation with all the electrons."}, "notes": ["Sites are numbered by element in the order of the structure's list, and are given only where an element's atoms differ by 0.05 e or more.", "A Bader charge is not an oxidation state: in a salt it's usually smaller, and in an alloy it also counts how the atoms share the space.", "Our own script averages the atoms' charges, and gives any maximum of the density on a bond between two like atoms of a non-metal or metalloid to those atoms.", "The values leave out spin–orbit coupling.", "The remaining notes are on the crystal's structure and ground state.", "In our tests on oxides, the gap in r²SCAN with a U missed measured ones by 0.5 eV on average, and was about as often too wide as too narrow.", "r²SCAN+U can choose the wrong magnetic order, or give one to a crystal that really has none."], "structure": {"cell": {"a": 5.295, "b": 10.345, "c": 8.34, "beta": 110.42}, "sites": [["Bi", "4e", 0.0363, 0.1032, 0.158], ["Mg", "4e", 0.462, 0.0892, 0.8337], ["Fe", "4e", 0.1398, 0.6155, 0.9469], ["O", "4e", 0.1503, 0.5458, 0.1634], ["O", "4e", 0.1858, 0.2121, 0.6947], ["O", "4e", 0.24, 0.0433, 0.99], ["O", "4e", 0.2869, 0.7153, 0.5016], ["O", "4e", 0.3174, 0.5288, 0.8139]], "relaxed_in": "r²SCAN+U (U = 2.5 eV on Fe)", "starting_structure": "a calculated one from the Materials Project"}, "values": {"mean_charges_e": {"Bi": 2.58, "Mg": 1.77, "Fe": 1.89, "O": -1.25}, "charges_of_unlike_sites_e": {"O1": -1.26, "O2": -1.23, "O3": -1.28, "O4": -1.24, "O5": -1.23}, "mean_basin_volumes_Å3": {"Bi": 13.8, "Mg": 4.8, "Fe": 9.2, "O": 15.9}}, "ground_state": {"method": "r²SCAN+U", "program": "our DFT code", "energy_above_hull_meV_per_atom": 92, "magnetic_order": "antiferromagnetic"}, "run_times": {"this_property": ["Our DFT code, r²SCAN+U single point with Bader charges (64 atoms, 48 k-points, spin-polarised): 2.5 min on 16 vCPUs (Intel Xeon)."]}}